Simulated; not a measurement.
{"formula": "K2Th2PuTe6", "space_group": "C2/m", "property": "magnetic ground state among collinear orders", "method": {"name": "r²SCAN+rVV10", "program": "dft", "known_error": "On compounds of Ce, Yb and the actinides in our tests, it told rightly whether a magnet has a net moment or is an antiferromagnet in 29 of 41, and gave moments to 30 of 43 that have no magnetic order."}, "notes": ["The moments are spins alone, and a site's is that within a sphere whose radius is about 0.4 of its atom's shortest bond.", "The values with spin–orbit coupling rest on a further run, with no atom moved and the spins started along c. All the others leave it out. A small change in an actinide's spin doesn't show that the coupling matters little.", "The polarisation is averaged over about 0.1 eV.", "A partly filled 5f shell has several states in r²SCAN, and a calculation can end in one that is up to 0.1 eV per atom above the lowest, with another gap and another ranking of the magnetic orders. In our tests, r²SCAN's volumes for metals with moments on plutonium ran from 6% too small to 10% too large.", "The moments on plutonium are the spins alone, without the orbital moment, which opposes the spin and is usually as large or larger. The real moments on plutonium, and their order, may be quite different, and in many such metals they vanish. With five 5f electrons plutonium's real moment is about 1 μB at most, and with six it is zero, so a larger spin here doesn't mean a larger real moment.", "r²SCAN+rVV10 can give a metal moments that are too large, or that the real one lacks, and can choose the wrong order."], "caution": "Some of these results are doubtful; see the notes after them.", "structure": {"cell": {"a": 7.85, "b": 13.609, "c": 8.572, "beta": 107.51}, "sites": [["K", "4g", 0, 0.1643, 0], ["Th", "4h", 0, 0.3327, 0.5], ["Pu", "2c", 0, 0, 0.5], ["Te", "4i", 0.2705, 0, 0.2824], ["Te", "8j", 0.2424, 0.1684, 0.718]], "relaxed_in": "r²SCAN+rVV10", "starting_structure": "a calculated one from the Alexandria database"}, "values": {"magnetic_order": "ferromagnetic", "kind_of_order_is_decided_in_this_method": false, "net_moment_μB_per_formula_unit": 6.0, "magnetisation_T": 0.16, "site_moments_μB": {"Th": 0.08, "Pu": 5.36}, "spin_polarisation_at_fermi_level_percent": 92, "with_spin_orbit": {"sizes_of_spin_moments_μB": {"Pu": 5.13}, "net_spin_moment_μB_per_formula_unit": 5.83}, "without_it_on_the_same_k_points": {"sizes_of_spin_moments_μB": {"Pu": 5.35}, "net_spin_moment_μB_per_formula_unit": 6.0}, "list_of_orders": [{"order": "parallel spins", "energy_meV_per_magnetic_atom": 0}, {"order": "spins opposed in none of the Pu–Pu pairs at 7.85 Å and all at 8.57 Å", "energy_meV_per_magnetic_atom": 3.8}, {"order": "spins opposed in 2/3 of the Pu–Pu pairs at 7.85 Å and all at 8.57 Å", "energy_meV_per_magnetic_atom": 6.7}, {"order": "spins opposed in 2/3 of the Pu–Pu pairs at 7.85 Å and none at 8.57 Å", "energy_meV_per_magnetic_atom": 8.3}]}, "ground_state": {"method": "r²SCAN+rVV10", "program": "dft", "energy_above_hull_meV_per_atom": 44}, "notes_on_the_results": {"notes": ["By their coarse meshes of k-points, the list's energies can be several meV off.", "The magnetic order is undecided, since the lowest states are too close to rank with confidence. One of them has opposed spins and no net moment, and the values are for another.", "This is the lowest state found from seven collinear starts. The list's distances and energies, per Pu, are from rougher runs with fewer k-points, on the structure relaxed from parallel spins. With the full k-points, and relaxed only where that promised a gain, the best other state lies 1.4 meV per Pu higher. The list leaves out further states, from +12.5 up.", "The minority spin has a gap of 2.05 eV, with the Fermi level within 0.05 eV of its upper edge. DFT can miss strong correlation in the 5f bands of plutonium, so the real states at the Fermi level may be quite different."]}}